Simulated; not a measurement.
{"material": "amorphous SiO₂/largely crystalline HfO₂ with an oxide layer of 75% Ca and 25% Sn", "family": "dipole layers between amorphous silica and largely crystalline hafnia", "design": {"dopant": "Sn", "codopant": "Ca", "share": 75}, "added_cations_1e14_per_cm2": {"Ca": 5.44, "Sn": 1.81}, "method": "Learned potentials made this structure. NEP89 quenched the two films, and PET-MAD relaxed them, and then, with every mass set to 25 u, melted the middle of the stack at 5000 K, held it at 3200 K for 4.5 ps, cooled it to 1400 K in 9 ps and then to 100 K, and relaxed it. r²SCAN at 500 eV (PAW, Γ point, dipole correction) then relaxed it for up to 12 steps, towards 0.12 eV/Å. Atoms tagged 0 stayed where the potentials put them, and those tagged 2 moved as one body. The undoped stacks' and crystalline oxides' values were calculated beforehand in the DFT code, with the same PAW files. A threshold shift is the vacuum step of a blank, which is the same stack with a layer of HfO₂, less this stack's.", "check_against_measurements": "This method missed its check: for six elements, differences between mean shifts were 0.32 V off, where 0.25 was allowed and predicting no change gives 0.44. That supports a large change's direction, and not its size. The other quantities are unchecked. No measured shift was compared for Ca. No measured shift was compared for Sn.", "limits": "There is no silicon channel, gate metal or fixed charge, and the layer was put at the interface by hand. The potentials have no explicit long-range electrostatics. PET-MAD's energies favour large dipoles more than r²SCAN's do, so it probably exaggerates differences between layers. The slab's free faces can set its gap. The melt's height is fixed by an assumed volume for each oxide, which the added thickness mostly repeats.", "note": "This is one small glass. Its step scatters from glass to glass by 0.6 to 1.2 V, depending on the layer, so only the mean of many is a prediction. A state's shares are as the DFT code divides it among the atoms, and another division would give other shares.", "zero_of_the_shifts": "The blank only adds HfO₂ to HfO₂, which should shift nothing, yet its vacuum step lies 0.26 ± 0.05 V from that of the stack with no layer, for an unknown cause. So the zero of these shifts is unsure by about that much, and those from the blank were mostly more negative than the measured ones.", "threshold_shift_of_all_cells_V": {"mean": -0.666, "standard_error": 0.08, "cells": 123, "mean_from_the_stack_with_no_layer": -0.394}, "r2SCAN": {"vacuum_step_hafnia_less_silica_eV": -0.188, "slab_gap_eV": 3.409, "highest_filled_state_shares": {"O": 0.95, "Si": 0.03, "Hf": 0.01, "Ca": 0.02, "Sn": 0.0}, "lowest_empty_state_shares": {"O": 0.59, "Si": 0.06, "Hf": 0.05, "Ca": 0.04, "Sn": 0.26}, "threshold_shift_V": -0.81, "largest_force_left_eV_per_angstrom": 0.307, "dopants": {"Ca": {"effective_coordination_number": 4.74, "oxygen_bond_angstrom": 2.332, "share_of_its_oxygens_on_Si": 0.52, "share_of_its_oxygens_on_Hf": 0.52}, "Sn": {"effective_coordination_number": 4.5, "oxygen_bond_angstrom": 2.017, "share_of_its_oxygens_on_Si": 0.22, "share_of_its_oxygens_on_Hf": 0.67}}, "Si_O_Si_bridges": 43, "oxygens_on_one_Si": 10, "O_O_bonds": 0}, "structure_from_the_learned_potentials": {"cell_angstrom": [10.5, 10.5, 29.0], "elements": "O O Si Si Si Si O Si O O O Si O O O O O O O O Si Si Si Si O O O O O O O Si O O O O O O Si O Si O O O Si Si Si Si O O Si Si Si O O O Si O O O O O O Si Si Si O O O O O O Hf O O O Hf O Hf O O Hf Hf O Hf O O O O Hf O Hf Hf O O O O O O O O O O O O O O O O Hf O O Hf Hf O Hf O O O O Hf Hf Hf O Hf Hf Hf Hf O O O O O O Hf O O O O Hf Hf O O Hf O Ca Ca Sn O O O Ca O O Sn O O Ca Ca O Ca O", "tags": "010000111110011101010010010000100010011011011011111011111011000100110000112111222221222122211122112221212111111212222112121212211211222112112121111111111111111111", "positions_angstrom": [[1.488, 1.186, 6.981], [3.653, 1.365, 10.06], [5.208, 3.607, 6.325], [2.001, 6.512, 8.546], [0.108, 1.765, 7.675], [2.524, 10.424, 6.755], [0.692, 4.024, 11.377], [8.009, 2.31, 15.339], [6.554, 2.319, 16.106], [3.982, 4.687, 12.753], [5.996, 3.126, 11.752], [10.142, 4.735, 7.975], [2.964, 9.984, 8.274], [8.398, 8.005, 10.528], [4.753, 9.42, 10.06], [9.05, 3.193, 16.33], [0.076, 7.246, 5.181], [7.991, 3.157, 14.012], [6.92, 10.474, 6.193], [0.482, 10.067, 18.131], [5.449, 0.636, 6.527], [6.545, 5.991, 6.466], [5.254, 4.601, 11.859], [3.738, 6.014, 6.19], [5.057, 3.62, 7.941], [6.954, 3.952, 9.61], [7.717, 6.801, 5.71], [5.443, 2.107, 5.848], [2.614, 6.814, 5.357], [1.752, 9.341, 5.823], [2.228, 7.323, 9.984], [5.653, 4.68, 9.004], [9.348, 0.839, 7.166], [1.266, 7.563, 7.55], [6.974, 10.207, 10.857], [9.539, 5.99, 7.155], [3.376, 6.123, 7.775], [2.337, 9.952, 11.186], [9.795, 4.767, 10.996], [9.103, 8.836, 6.296], [3.18, 0.807, 11.533], [0.188, 1.84, 9.287], [10.342, 3.314, 7.195], [9.561, 10.272, 10.257], [7.414, 3.198, 10.962], [9.23, 7.217, 6.11], [0.962, 2.767, 12.423], [5.526, 9.778, 11.496], [4.779, 5.168, 10.25], [9.397, 4.698, 9.426], [9.738, 1.341, 10.513], [4.172, 0.146, 9.152], [1.967, 8.341, 11.307], [8.676, 8.557, 13.019], [9.717, 6.183, 11.792], [0.373, 8.419, 11.529], [9.447, 7.785, 11.831], [7.96, 9.428, 8.39], [10.418, 1.61, 11.934], [8.228, 1.911, 10.43], [6.523, 4.466, 5.899], [3.907, 4.44, 5.762], [3.986, 0.092, 6.008], [8.168, 9.549, 9.99], [1.427, 7.761, 5.933], [8.323, 10.082, 6.964], [0.796, 3.275, 13.923], [2.612, 7.835, 12.701], [5.176, 6.732, 6.0], [1.083, 5.178, 8.586], [6.45, 5.825, 8.117], [5.37, 0.556, 8.147], [7.602, 1.242, 19.702], [8.78, 0.831, 15.139], [7.487, 3.959, 21.996], [10.427, 7.006, 14.501], [5.971, 3.744, 17.353], [0.321, 2.329, 17.966], [7.488, 7.74, 23.375], [0.492, 6.493, 21.794], [3.988, 3.964, 22.006], [5.738, 5.075, 22.28], [3.986, 7.743, 23.381], [5.046, 5.0, 16.074], [5.738, 10.331, 22.288], [0.488, 3.964, 22.006], [9.237, 1.194, 23.768], [4.518, 2.87, 18.446], [2.236, 1.199, 23.776], [3.987, 2.495, 23.399], [5.738, 1.196, 23.766], [0.507, 6.266, 19.698], [3.944, 1.276, 19.572], [9.369, 2.413, 19.948], [2.238, 8.891, 23.812], [2.237, 3.643, 23.819], [9.56, 7.509, 19.193], [8.689, 8.663, 16.375], [9.234, 3.639, 23.817], [0.49, 9.218, 21.996], [3.98, 1.246, 21.813], [2.002, 7.662, 19.576], [2.236, 6.448, 23.759], [7.655, 0.216, 18.02], [7.486, 1.241, 21.81], [2.866, 6.259, 14.916], [0.489, 4.924, 18.174], [3.345, 5.376, 18.039], [7.588, 5.205, 17.881], [3.806, 6.431, 19.69], [7.168, 8.176, 18.757], [3.976, 6.494, 21.795], [8.952, 9.197, 18.264], [0.489, 7.741, 23.38], [5.74, 8.887, 23.807], [2.238, 10.337, 22.293], [7.488, 9.214, 21.989], [3.792, 0.049, 17.996], [0.759, 9.792, 14.665], [3.986, 9.218, 21.996], [1.608, 7.852, 14.591], [0.487, 2.494, 23.4], [3.989, 6.727, 16.517], [9.239, 6.444, 23.748], [0.485, 1.164, 19.605], [9.238, 5.075, 22.28], [2.237, 5.081, 22.284], [2.353, 9.176, 18.289], [5.733, 0.427, 20.139], [5.741, 3.641, 23.818], [5.696, 5.656, 20.043], [2.261, 10.465, 20.128], [5.736, 6.447, 23.746], [0.489, 1.246, 21.813], [7.487, 2.492, 23.396], [2.238, 5.184, 20.252], [9.239, 10.392, 20.128], [9.236, 8.884, 23.805], [9.199, 5.158, 20.124], [7.559, 6.407, 19.481], [9.239, 10.331, 22.289], [4.251, 7.855, 18.333], [7.486, 6.487, 21.792], [9.228, 3.7, 18.368], [6.31, 5.758, 12.209], [9.426, 4.782, 14.314], [3.19, 4.005, 14.647], [2.191, 3.693, 18.116], [8.569, 4.031, 11.732], [5.677, 8.41, 12.235], [2.247, 8.164, 16.546], [5.802, 9.386, 17.353], [2.374, 2.939, 16.344], [2.204, 2.45, 19.681], [9.327, 9.386, 14.711], [4.6, 0.388, 12.251], [2.426, 2.003, 12.306], [4.803, 6.922, 13.586], [0.553, 1.693, 15.792], [7.276, 2.93, 18.755], [6.233, 7.119, 10.529], [5.173, 7.968, 15.634]]}, "structure_after_r2SCAN": {"cell_angstrom": [10.5, 10.5, 29.0], "elements": "O O Si Si Si Si O Si O O O Si O O O O O O O O Si Si Si Si O O O O O O O Si O O O O O O Si O Si O O O Si Si Si Si O O Si Si Si O O O Si O O O O O O Si Si Si O O O O O O Hf O O O Hf O Hf O O Hf Hf O Hf O O O O Hf O Hf Hf O O O O O O O O O O O O O O O O Hf O O Hf Hf O Hf O O O O Hf Hf Hf O Hf Hf Hf Hf O O O O O O Hf O O O O Hf Hf O O Hf O Ca Ca Sn O O O Ca O O Sn O O Ca Ca O Ca O", "tags": "010000111110011101010010010000100010011011011011111011111011000100110000112111222221222122211122112221212111111212222112121212211211222112112121111111111111111111", "positions_angstrom": [[1.488, 1.186, 6.981], [3.575, 1.228, 10.184], [5.208, 3.607, 6.325], [2.001, 6.512, 8.546], [0.108, 1.765, 7.675], [2.524, 10.424, 6.755], [0.703, 3.641, 11.376], [7.746, 1.294, 15.132], [6.284, 1.314, 15.892], [3.735, 4.008, 12.599], [5.963, 2.795, 11.568], [10.142, 4.735, 7.975], [2.964, 9.984, 8.274], [8.566, 7.741, 10.32], [4.786, 9.4, 9.984], [8.788, 2.119, 16.173], [0.076, 7.246, 5.181], [7.825, 2.181, 13.819], [6.92, 10.474, 6.193], [0.126, 8.595, 18.2], [5.449, 0.636, 6.527], [6.545, 5.991, 6.466], [5.094, 4.167, 11.868], [3.738, 6.014, 6.19], [5.057, 3.62, 7.941], [6.986, 3.986, 9.644], [7.717, 6.801, 5.71], [5.443, 2.107, 5.848], [2.614, 6.814, 5.357], [1.752, 9.341, 5.823], [2.196, 7.219, 10.017], [5.653, 4.68, 9.004], [9.348, 0.839, 7.166], [1.266, 7.563, 7.55], [7.049, 9.772, 10.998], [9.539, 5.99, 7.155], [3.376, 6.123, 7.775], [2.447, 9.634, 11.352], [9.876, 4.468, 10.96], [9.103, 8.836, 6.296], [3.229, 0.526, 11.635], [0.186, 1.722, 9.281], [10.342, 3.314, 7.195], [9.574, 10.07, 10.189], [7.409, 3.031, 10.895], [9.23, 7.217, 6.11], [0.894, 2.395, 12.446], [5.498, 9.453, 11.458], [4.823, 5.05, 10.329], [9.431, 4.448, 9.4], [9.709, 1.132, 10.442], [4.172, 0.146, 9.152], [1.932, 8.088, 11.422], [8.517, 7.84, 12.856], [9.991, 5.955, 11.508], [0.342, 8.336, 11.609], [9.525, 7.476, 11.668], [7.96, 9.428, 8.39], [10.365, 1.279, 11.886], [8.213, 1.753, 10.32], [6.523, 4.466, 5.899], [3.907, 4.44, 5.762], [3.986, 0.092, 6.008], [8.196, 9.308, 9.963], [1.427, 7.761, 5.933], [8.323, 10.082, 6.964], [0.598, 2.819, 13.938], [2.405, 7.352, 12.78], [5.176, 6.732, 6.0], [1.083, 5.178, 8.586], [6.45, 5.825, 8.117], [5.37, 0.556, 8.147], [7.256, -0.129, 19.654], [8.45, -0.214, 14.952], [7.131, 2.498, 21.945], [10.109, 6.16, 14.431], [5.659, 2.526, 17.322], [-0.209, 0.794, 17.819], [7.132, 6.279, 23.324], [0.137, 5.032, 21.742], [3.632, 2.504, 21.954], [5.382, 3.615, 22.228], [3.63, 6.282, 23.33], [4.727, 3.844, 16.094], [5.382, 8.871, 22.236], [0.132, 2.503, 21.954], [8.881, -0.267, 23.717], [4.109, 1.636, 18.421], [1.881, -0.262, 23.724], [3.631, 1.034, 23.348], [5.382, -0.265, 23.714], [0.169, 4.836, 19.651], [3.568, -0.051, 19.549], [9.018, 1.026, 19.918], [1.882, 7.43, 23.761], [1.882, 2.183, 23.767], [9.235, 6.025, 19.008], [8.368, 7.469, 16.289], [8.878, 2.178, 23.766], [0.134, 7.757, 21.944], [3.624, -0.215, 21.761], [1.642, 6.264, 19.606], [1.88, 4.988, 23.708], [7.346, -1.143, 17.983], [7.13, -0.22, 21.759], [2.684, 5.356, 14.75], [0.19, 3.453, 18.161], [2.952, 4.214, 17.934], [7.236, 3.859, 17.829], [3.467, 5.096, 19.656], [6.848, 6.804, 18.779], [3.62, 5.033, 21.744], [8.624, 7.807, 18.236], [0.134, 6.28, 23.329], [5.384, 7.426, 23.756], [1.882, 8.876, 22.242], [7.132, 7.753, 21.938], [3.398, -1.227, 17.977], [0.475, 8.837, 14.785], [3.63, 7.758, 21.944], [1.335, 6.917, 14.619], [0.132, 1.033, 23.349], [3.7, 5.588, 16.469], [8.883, 4.983, 23.696], [0.099, -0.234, 19.521], [8.882, 3.614, 22.228], [1.881, 3.62, 22.233], [2.019, 7.828, 18.367], [5.368, -0.95, 20.029], [5.385, 2.18, 23.767], [5.345, 4.255, 19.946], [1.932, 9.106, 20.108], [5.38, 4.986, 23.695], [0.133, -0.215, 21.762], [7.132, 1.031, 23.345], [1.946, 3.741, 20.166], [8.856, 8.975, 20.088], [8.88, 7.424, 23.754], [8.86, 3.736, 20.072], [7.234, 5.017, 19.459], [8.883, 8.87, 22.237], [3.901, 6.599, 18.38], [7.13, 5.027, 21.74], [8.916, 2.285, 18.298], [6.086, 5.218, 12.58], [9.089, 3.889, 14.449], [3.041, 3.067, 14.55], [2.033, 2.424, 18.075], [8.558, 3.872, 11.734], [5.415, 8.026, 12.136], [1.9, 6.941, 16.569], [5.445, 8.171, 17.541], [2.067, 1.863, 16.218], [1.777, 1.053, 19.511], [9.059, 8.35, 14.734], [4.678, 0.118, 12.285], [2.357, 1.592, 12.487], [4.469, 6.491, 13.559], [0.245, 0.706, 15.622], [6.935, 1.522, 18.618], [6.702, 6.598, 11.098], [4.88, 6.923, 15.718]]}, "run_times": ["melt and quench of 2 cells with the learned potential PET-MAD, 64 runs (162 atoms): 1,901 to 6,134 s each on 4 vCPUs (AMD EPYC, Intel Xeon).", "r²SCAN relaxation, 128 runs (162 atoms): 123 to 1,045 s each on 16 vCPUs (AMD EPYC, Intel Xeon).", "HSE06 single point, 4 runs (162 atoms): 644 to 1,051 s each on 16 vCPUs (Intel Xeon)."]}